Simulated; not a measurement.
{"kind": "the pinning of a ferroelectric domain wall by a point defect", "material": "PbTiO₃", "phase": "the tetragonal perovskite (P4mm), whose non-polar parent is cubic", "condition": "a bulk crystal with a and b held at SrTiO₃'s measured lattice constant (doi:10.1007/s002690000103) and c relaxed, as in an epitaxial film", "wall": "180° wall on (100)", "defect": "F in place of O, with a charge of +1", "site": "at (0.5, 0, 0.5) of the non-polar parent's cell", "method": "Plane-wave PAW DFT at 0 K, with no applied field and no zero-point energy, in our DFT code, whose builds are named with the runs below. The main method is r²SCAN+rVV10, on whose forces the structures were relaxed. The periodic cell has 180 sites and two walls, and is 35 Å long. Its vectors are held at the clean cell's, midway through a step. The defect repeats every 7.8 Å along the wall, one to 65 Å², and every energy is for that area. A uniform background balances its charge, with no correction. Its images make a charged sheet, whose field can attract a wall that is more polarisable than a domain. One wall was put at 4 places, 3.9 Å apart. At each, the defect began on its own site, wherever the switching had carried that, and its diffusion wasn't searched. Deep in a domain the defect lies 9.8 Å or more from either wall. Each time DFT relaxed it, the learned potential PET-MAD then relaxed 11 shaken copies, and DFT tried the lowest other forms that it found, and those from the wall's other places, if any. A wall's stated distance leaves out any slide or lean of under a fifth of a step. At its lowest place, the host's moves and any empty site count from a clean cell whose wall lies only about there, which can shift them by 0.1 Å or more. A climbing elastic band joins each place to the next. It began on the clean wall's path, and on another too where PET-MAD found a lower one from other orders of the moving rows. The wall was held flat, so that all the rows of atoms in one plane reverse together, and PET-MAD proposed the band's steps. A wall that moves row by row meets lower barriers. The values in r²SCAN, PBEsol, LDA and HSE06 are single points on the main method's structures, which tend to agree better than separate relaxations would. In one test such points' barriers in the LDA and HSE06 changed by 15 mJ/m² with the cell's length, or about a fifth of a typical 180° wall's. Our DFT code's energies are on a shifted 3×3×1 k-mesh, where the relaxations and the images of the bands had 2×2×1, at a cutoff of 540 eV (510 in HSE06). Its search for lower electronic states was on for each of those points, which were closed shells, without spin.", "numerical_checks": "For 55 cases in AlN, GaN and ZnO, a cell of 1.5 or 2 times the area, with longer columns, changed 54 bindings by 0.012 eV on average (7% of their mean size, and 0.15 eV at most, though some under 0.04 eV rose by half or more), and one by 0.22 eV, or 46% (GaN's N vacancy with a charge of +3, which took another form in the wider cell). But the barrier through the defect, less the clean wall's, fell in 46 of the 47 that have one, on average by about 100% of its mean size, and in nine enough to change its sign. For three defects in PbTiO₃, at 2.25 times the area, those two changes were 27% and 87%. For six at HfO₂'s Pbca wall, at twice the area, they were 7% and 104%, and for a charged vacancy the second changed sign. At another of HfO₂'s (010) walls three bindings fell by 8 to 38%, most for a charged vacancy that had held the wall partway through a step. So barriers, and such bindings, hold only for the cell that is named. Other walls of fluorites, and the niobates, hadn't been compared so. In 16 cases VASP's bindings on the same structures differed by 4% on average. Three times as many shaken copies changed none of 15 defects in AlN, HfO₂ and PbTiO₃ by over 1 meV, but shakes can miss a lower form altogether. Only fluorites can have had such starts, and the method says if they did. ", "series": ["The 180° wall on (100), in PbTiO₃, a bulk crystal with a and b held at SrTiO₃'s measured lattice constant (doi:10.1007/s002690000103) and c relaxed, as in an epitaxial film, with a defect at (0.5, 0, 0.5) of the non-polar parent's cell, in a supercell of 180 sites, changing the defect"], "lab_check": "No measured barrier or binding energy was found, nor any directly measured wall energy, so those are unchecked. The check on walls' widths was missed. In the main method PbTiO₃'s 90° wall has a width 2ξ of 3.5 Å, against 10 to 15 Å imaged at room temperature (65 to 77% less), and its energy of 70 mJ/m² is 40% above an estimate from those images (both as quoted in arXiv:cond-mat/0109257). Its 180° wall on SrTiO₃'s lattice goes from −90% to +90% in 1.4 cells, against 2 to 3 (arXiv:2209.01912). BaTiO₃'s 90° wall couldn't be compared, since its unstrained tetragonal phase is unstable at 0 K. PbTiO₃'s c/a is 1.086 in the main method and 1.167 in plain r²SCAN, against 1.064 at room temperature (2 and 10% more; doi:10.1107/S2052520616005114). Fe paired with an oxygen vacancy pins walls more than Nb does, as the hardening of PZT suggests (PMC5458888).", "frame": "The wall lies in the xy plane, with the domain A above it and B below, and a step moves it upwards, so that B grows. From the non-polar parent, A's cations are shifted against its anions towards +x, and B's towards −x, and at a 90° wall both towards +z as well. A row is a line of atoms along x.", "meanings": "The binding energy is how far the lowest of the wall's places lies below the defect deep in the domain that it prefers. It's about zero or negative for a defect that repels the wall. The highest climb is the largest rise from any place to a later one as the wall passes, where steps beyond those calculated are taken to have the clean barrier.", "binding_energy_eV": {"r²SCAN+rVV10": 0.09, "r²SCAN": 0.092, "PBEsol": 0.086, "LDA": 0.099, "HSE06": 0.103}, "energy_deep_in_B_less_that_deep_in_A_eV": {"r²SCAN+rVV10": 0.001, "r²SCAN": 0.0, "PBEsol": 0.0, "LDA": -0.001, "HSE06": -0.002}, "clean_wall's_barrier_eV": {"r²SCAN+rVV10": 0.335, "r²SCAN": 0.349, "PBEsol": 0.336, "LDA": 0.379, "HSE06": 0.417}, "barrier_of_the_step_through_the_defect_upwards_and_downwards_eV": {"r²SCAN+rVV10": [0.443, 0.443], "r²SCAN": [0.461, 0.461], "PBEsol": [0.44, 0.44], "LDA": [0.486, 0.486], "HSE06": [0.569, 0.57]}, "highest_climb_to_pass_the_defect_upwards_and_downwards_eV": {"r²SCAN+rVV10": [0.443, 0.443], "r²SCAN": [0.461, 0.461], "PBEsol": [0.44, 0.44], "LDA": [0.486, 0.486], "HSE06": [0.569, 0.57]}, "agreement": "The methods agree on the sign of the defect's binding energy to the wall, and span 17% of the largest value. The methods agree on the sign of the barrier of the step through the defect, as the mean of its two directions, less the clean wall's, and span 32% of the largest value. The methods agree on the sign of the highest climb to pass the defect, in the harder direction, less the clean wall's barrier, and span 32% of the largest value.", "as_the_wall_passes": {"states": ["defect deep in A", "wall 5.9 Å below the defect", "top of band 1", "wall 2.0 Å below the defect", "top of band 2", "wall 2.0 Å above the defect", "top of band 3", "wall 5.9 Å above the defect", "defect deep in B"], "energies_eV": {"r²SCAN+rVV10": [0.0, -0.02, 0.232, -0.09, 0.352, -0.09, 0.233, -0.02, 0.001], "r²SCAN": [0.0, -0.02, 0.243, -0.092, 0.369, -0.092, 0.244, -0.02, 0.0], "PBEsol": [0.0, -0.018, 0.235, -0.086, 0.355, -0.086, 0.236, -0.019, 0.0], "LDA": [0.0, -0.02, 0.259, -0.099, 0.386, -0.1, 0.26, -0.022, -0.001], "HSE06": [0.0, -0.023, 0.297, -0.104, 0.465, -0.105, 0.297, -0.024, -0.002]}}, "in_r²SCAN+rVV10": {"clean_wall_energy_mJ_per_m2": 177, "single_domain": {"lattice_Å": {"a": 3.905, "c": 4.133}, "tensile_stress_GPa": {"a": 1.4, "c": 0.0}, "change_of_polarisation_as_the_wall_passes_by_Berry_phases_µC_per_cm2": 180.6}, "deep_in_A": {"F in place of O": {"distances_to_the_nearest_counter_ions_Å": [2.07, 2.07, 2.69, 2.69, 3.18, 3.19], "Bader_charge": -0.81}, "furthest_move_of_a_host_atom": "Pb, by 0.17 Å"}, "deep_in_B": {"F in place of O": {"distances_to_the_nearest_counter_ions_Å": [2.06, 2.07, 2.69, 2.69, 3.18, 3.19], "Bader_charge": -0.81}, "furthest_move_of_a_host_atom": "Pb, by 0.17 Å"}, "at_the_lowest_of_the_wall's_places": {"F in place of O": {"distances_to_the_nearest_counter_ions_Å": [2.04, 2.09, 2.67, 2.93, 2.97, 3.16], "Bader_charge": -0.81}, "furthest_move_of_a_host_atom": "Pb, by 0.16 Å"}}, "from_the_last_filled_level_to_the_first_empty_one_on_the_k-mesh_deep_in_A_deep_in_B_and_at_the_lowest_place_eV": {"r²SCAN+rVV10": [2.45, 2.45, 2.41], "HSE06": [3.34, 3.34, 3.29], "with_the_walls_and_no_defect": {"r²SCAN+rVV10": 2.45, "HSE06": 3.34}}, "structure_in_r²SCAN+rVV10": {"about": "The atoms within 3.9 Å of the defect at the lowest of the wall's places, in Å from it.", "atoms": ["F 0.000 0.000 0.000", "Ti 0.238 -2.029 -0.041", "Ti 0.223 2.081 -0.036", "Pb -1.706 0.047 2.049", "O 0.097 1.834 -1.950", "O -0.057 -1.911 1.909", "O -0.055 1.916 1.905", "O 0.096 -1.928 -1.950", "O 2.021 1.920 -0.049", "O -2.035 1.925 -0.041", "O -2.042 -1.930 -0.037", "O 2.032 -1.953 -0.046", "Pb -2.053 0.189 -2.088", "Pb 2.198 0.219 -1.982", "Pb 2.506 0.048 1.921", "O -0.061 0.012 3.883", "O 0.024 -3.894 -0.016"]}, "run_times": ["r²SCAN+rVV10 relaxation of the unit cell in our DFT code, with starts or steps proposed by the learned potential PET-MAD, and its Berry phases, 2 runs (5 atoms): 31 to 37 s each on 8 vCPUs (AMD EPYC).", "r²SCAN+rVV10 relaxations and elastic bands of a clean wall in our DFT code, with starts or steps proposed by the learned potential PET-MAD (45 atoms): 1,074 s on 8 vCPUs (AMD EPYC).", "r²SCAN+rVV10 single points in our DFT code, with a search for lower electronic states (45 atoms): 263 s on 8 vCPUs (AMD EPYC).", "r²SCAN+rVV10 relaxations and elastic bands of the clean wall in the defect's cell, in our DFT code, with starts or steps proposed by the learned potential PET-MAD (180 atoms): 1,959 s on 16 vCPUs (AMD EPYC).", "r²SCAN+rVV10 relaxations of the defect with the wall at one place, in our DFT code, with starts or steps proposed by the learned potential PET-MAD, 6 runs (180 atoms): 260 to 560 s each on 16 vCPUs (AMD EPYC, AMD EPYC 9755, Intel Xeon, Intel Xeon 6975P-C, Intel Xeon Platinum 8488C).", "r²SCAN+rVV10 relaxations in our DFT code, where the defect's forms at the wall's places differed, from each other's: 14 s on 16 vCPUs (Intel Xeon).", "r²SCAN+rVV10 elastic bands of one step of the wall, in our DFT code, with starts or steps proposed by the learned potential PET-MAD, 3 runs (180 atoms): 773 to 1,011 s each on 16 vCPUs (AMD EPYC).", "r²SCAN+rVV10 single points in our DFT code, with a search for lower electronic states, 2 runs (180 atoms): 2,057 to 6,219 s each on 16 vCPUs (AMD EPYC, Intel Xeon Platinum 8124M).", "r²SCAN single points in our DFT code, with a search for lower electronic states, 2 runs (180 atoms): 1,977 to 3,511 s each on 16 vCPUs (AMD EPYC, Intel Xeon 6975P-C).", "PBEsol single points in our DFT code, with a search for lower electronic states, 2 runs (180 atoms): 1,004 to 1,201 s each on 16 vCPUs (Intel Xeon, Intel Xeon 6975P-C).", "LDA single points in our DFT code, with a search for lower electronic states, 2 runs (180 atoms): 327 to 865 s each on 16 vCPUs (AMD EPYC, Intel Xeon 6975P-C).", "HSE06 single points in our DFT code, with a search for lower electronic states, 2 runs (180 atoms): 246 to 436 s each on one H100."]}